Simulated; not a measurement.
{"formula": "YPt2GaSi", "space_group": "P4/nmm", "property": "orbital make-up of the electronic states", "method": {"name": "r²SCAN, with Löwdin's projections of the states", "program": "our DFT code", "known_error": "In our tests on 61 crystals, our DFT code and VASP agreed within 0.05 eV on a centre and 1 point on a share nine times in ten, but another choice of orbitals often changes a share by 10 to 60% of itself, and typically moves a centre by 0.1 eV, or by 0.3 for an early metal's d and 0.7 for a metal's p."}, "notes": ["Our DFT code projects the states on free atoms' orbitals, made orthogonal by Löwdin's method, and our own script averages over energy, so counts and shares are approximate.", "A shell's centre is the mean energy of the middle 80% of its filled states, over all its element's atoms, and its marks are the means around their 10% and 90% points. Its count includes its share of the bonds, so a formally empty shell has one too.", "Energies are from the Fermi level, and states are counted down to −12 eV, or −17 for Y 4d, Ga 4s, Ga 4p and Si 3p. A shell may have gaps between its marks, so its centre is a mean and needn't be a level. Weight in a distant band can pull a mark far out, and the centre too.", "Densities of states are of both spins, and are converged to about 5%, except beside narrow peaks and in dips. Those at the Fermi level are averaged over about 0.1 eV, so beside a steep edge they take in its tail.", "The rest of the states lies in shells that aren't named, such as most elements' outer s, or in no orbital, as between the atoms. Most metals' empty p shells aren't projected on, so their neighbours' counts and shares take in part of that weight.", "The d shell of Y is wide enough to take in part of the neighbours' states, so its weight in the filled states and at the Fermi level can be too high.", "These states are calculated without spin–orbit coupling, which would split Pt 5d."], "structure": {"origin_choice": 2, "cell": {"a": 4.156, "c": 10.243}, "sites": [["Y", "2c", 0.25, 0.25, 0.2503], ["Pt", "2a", 0.75, 0.25, 0], ["Pt", "2c", 0.25, 0.25, 0.6447], ["Ga", "2b", 0.75, 0.25, 0.5], ["Si", "2c", 0.25, 0.25, 0.8711]], "relaxed_in": "r²SCAN", "starting_structure": "a calculated one from the Open Quantum Materials Database"}, "values": {"filled_shells": {"Y 4d": {"electrons_per_atom": 2.0, "centre_eV": -2.84, "lower_mark_eV": -7.7, "upper_mark_eV": -0.3}, "Pt 5d": {"electrons_per_atom": 9.0, "centre_eV": -4.19, "lower_mark_eV": -6.2, "upper_mark_eV": -2.2}, "Ga 4s": {"electrons_per_atom": 1.1, "centre_eV": -7.03, "lower_mark_eV": -9.8, "upper_mark_eV": -1.9}, "Ga 4p": {"electrons_per_atom": 2.3, "centre_eV": -3.56, "lower_mark_eV": -8.0, "upper_mark_eV": -0.4}, "Si 3p": {"electrons_per_atom": 2.9, "centre_eV": -4.44, "lower_mark_eV": -6.9, "upper_mark_eV": -0.8}}, "states_at_the_fermi_level_per_eV_per_atom": 0.47, "mean_states_per_eV_per_atom_in_ranges_from_the_fermi_level": {"−1.5 to 0 eV": 0.47, "−0.3 to 0 eV": 0.57, "0 to 0.3 eV": 0.43, "0 to 1.5 eV": 0.36}, "shares_at_the_fermi_level_percent": {"Pt 5d": 31, "Y 4d": 28, "Si 3p": 17, "Ga 4p": 13, "Ga 4s": 1, "the rest": 10}, "states_at_the_fermi_level_per_eV_per_atom_of_its_element": {"Y 4d": 0.66, "Pt 5d": 0.36, "Ga 4s": 0.027, "Ga 4p": 0.31, "Si 3p": 0.39}}, "ground_state": {"method": "r²SCAN", "program": "our DFT code", "energy_above_hull_meV_per_atom": 0, "magnetic_order": "none"}, "notes_on_the_results": {"notes": ["Within 1.5 eV of the Fermi level the density of states, per eV and atom and averaged over about 0.1 eV, is highest (0.64) at −0.45 eV. It stays above half of that from −1.53 to +0.97 eV, which reaches beyond those 1.5 eV. Within 1.5 eV of the Fermi level it is lowest (0.27) at +1.15 eV."]}, "run_times": {"this_property": ["Our DFT code, r²SCAN single point with density of states (10 atoms, 324 k-points, 1,792-point k-mesh for the density of states): 17 s on 16 vCPUs (AMD EPYC)."]}}